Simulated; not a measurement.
{"material": "amorphous Ta₂O₅ on GaN", "family": "amorphous insulators on GaN and silicon carbide", "design": {"channel": "GaN", "host": "Ta", "guest": null, "share": 0.2, "nitrogen": 0}, "what": "one periodic stack of amorphous Ta₂O₅ and GaN(0001), with two interfaces", "formula": "Ga120Ta30H18N120O84", "method": "Quenched from the melt with the learned potential PET-MAD, and partly relaxed in r²SCAN with the channel's inner planes held. The barriers use this stack's line-up, HSE06 edges for the channel, and dielectric-dependent PBE0 edges for the vibrating glass. The channel is two mirrored halves, whose backs are capped with hydrogen and face each other across a gap.", "check_against_measurements": {"summary": "Barriers for holes were compared with 18 photoemission values from three groups, mostly of simple oxides on GaN. A change of insulator within one group's values was 0.63 eV off, against 1.03 eV for predicting no change, but among the metal oxides alone it was hardly better than predicting no change. Barriers for electrons failed the same check (1.6 eV off, no better than no change), and oxynitrides, the interface's own dipole and the other properties are unchecked.", "properties": {"barrier for holes": {"bar": "missed, with an error in a change of 0.63 eV, where 0.5 was allowed and predicting no change gives 1.03", "least_change_taken_as_resolved": "0.65 eV"}}, "failed": {"barrier for electrons": "an error in a change of 1.63 eV, against a bar of 0.50 and 1.60 for predicting no change"}}, "caveats": ["The hybrid's gaps of these glasses can miss those of real films by about 2 eV either way. Silica's is 9.9 eV against a measured 8.9 (Afanas'ev and Stesmans, 2000), and MgO's barriers on GaN are 2.3 eV for holes and 0.1 for electrons, against a measured 1.2 and 2.8 (Supardan and colleagues, 2019)."], "caution": "Some of these results are doubtful; see the notes after them.", "against_photoemission": "In this design's mean, the insulator's conduction edge over the channel's valence edge is 0.82 eV above one group's measured value, and the barrier for holes is 0.46 eV above one group's measured value.", "quench_ps": 13.8, "barriers_ev": {"electrons": 1.575, "holes": 0.951}, "r2scan_gap_at_one_k_point_ev": 2.275, "largest_force_left_ev_angstrom": 0.097, "structure_from_learned_potential": {"lattice_angstrom": [[9.567, 5.524, 0.0], [-9.567, 5.524, 0.0], [0.0, 0.0, 45.447]], "sites_fractional": [["Ga", 0.0009, 0.5016, 0.6162], ["Ga", 0.1651, 0.8273, 0.6177], ["Ga", 0.0025, 0.9966, 0.6164], ["Ga", 0.1687, 0.3361, 0.6207], ["Ga", 0.3357, 0.6661, 0.6165], ["Ga", 0.3318, 0.1621, 0.619], ["Ga", 0.5018, 0.5015, 0.6183], ["Ga", 0.6667, 0.8333, 0.6172], ["Ga", 0.5008, 0.0001, 0.6168], ["Ga", 0.667, 0.3328, 0.616], ["Ga", 0.8327, 0.6645, 0.6155], ["Ga", 0.834, 0.1647, 0.6155], ["N", 0.1706, 0.666, 0.6026], ["N", 0.3318, 0.9971, 0.6036], ["N", 0.1688, 0.1696, 0.6048], ["N", 0.3341, 0.4977, 0.6038], ["N", 0.5011, 0.8344, 0.6029], ["N", 0.4967, 0.3317, 0.6042], ["N", 0.6658, 0.6674, 0.6029], ["N", 0.8355, 0.9966, 0.603], ["N", 0.6676, 0.1671, 0.6024], ["N", 0.8327, 0.4973, 0.602], ["N", 0.0003, 0.8288, 0.6024], ["N", 0.0023, 0.3333, 0.6043], ["Ga", 0.1676, 0.6672, 0.56], ["Ga", 0.3329, 0.9997, 0.5606], ["Ga", 0.1677, 0.1681, 0.5612], ["Ga", 0.3332, 0.4991, 0.5608], ["Ga", 0.5001, 0.8335, 0.5601], ["Ga", 0.4989, 0.3331, 0.5608], ["Ga", 0.6661, 0.6667, 0.5602], ["Ga", 0.8336, 0.9988, 0.5601], ["Ga", 0.6666, 0.1667, 0.5598], ["Ga", 0.8333, 0.4995, 0.5597], ["Ga", 0.0003, 0.8326, 0.5599], ["Ga", 0.0013, 0.3336, 0.5607], ["N", 0.0, 0.5, 0.5461], ["N", 0.1667, 0.8333, 0.5461], ["N", 0.0, 0.0, 0.5461], ["N", 0.1667, 0.3333, 0.5461], ["N", 0.3333, 0.6667, 0.5461], ["N", 0.3333, 0.1667, 0.5461], ["N", 0.5, 0.5, 0.5461], ["N", 0.6667, 0.8333, 0.5461], ["N", 0.5, 0.0, 0.5461], ["N", 0.6667, 0.3333, 0.5461], ["N", 0.8333, 0.6667, 0.5461], ["N", 0.8333, 0.1667, 0.5461], ["Ga", 0.0, 0.5, 0.5031], ["Ga", 0.1667, 0.8333, 0.5031], ["Ga", 0.0, 0.0, 0.5031], ["Ga", 0.1667, 0.3333, 0.5031], ["Ga", 0.3333, 0.6667, 0.5031], ["Ga", 0.3333, 0.1667, 0.5031], ["Ga", 0.5, 0.5, 0.5031], ["Ga", 0.6667, 0.8333, 0.5031], ["Ga", 0.5, 0.0, 0.5031], ["Ga", 0.6667, 0.3333, 0.5031], ["Ga", 0.8333, 0.6667, 0.5031], ["Ga", 0.8333, 0.1667, 0.5031], ["N", 0.1667, 0.6667, 0.489], ["N", 0.3333, 1.0, 0.489], ["N", 0.1667, 0.1667, 0.489], ["N", 0.3333, 0.5, 0.489], ["N", 0.5, 0.8333, 0.489], ["N", 0.5, 0.3333, 0.489], ["N", 0.6667, 0.6667, 0.489], ["N", 0.8333, 1.0, 0.489], ["N", 0.6667, 0.1667, 0.489], ["N", 0.8333, 0.5, 0.489], ["N", 0.0, 0.8333, 0.489], ["N", 1.0, 0.3333, 0.489], ["Ga", 0.1667, 0.6667, 0.4459], ["Ga", 0.3333, 1.0, 0.4459], ["Ga", 0.1667, 0.1667, 0.4459], ["Ga", 0.3333, 0.5, 0.4459], ["Ga", 0.5, 0.8333, 0.4459], ["Ga", 0.5, 0.3333, 0.4459], ["Ga", 0.6667, 0.6667, 0.4459], ["Ga", 0.8333, 1.0, 0.4459], ["Ga", 0.6667, 0.1667, 0.4459], ["Ga", 0.8333, 0.5, 0.4459], ["Ga", 0.0, 0.8333, 0.4459], ["Ga", 1.0, 0.3333, 0.4459], ["N", 0.0, 0.5, 0.4318], ["N", 0.1667, 0.8333, 0.4318], ["N", 0.0, 0.0, 0.4318], ["N", 0.1667, 0.3333, 0.4318], ["N", 0.3333, 0.6667, 0.4318], ["N", 0.3333, 0.1667, 0.4318], ["N", 0.5, 0.5, 0.4318], ["N", 0.6667, 0.8333, 0.4318], ["N", 0.5, 0.0, 0.4318], ["N", 0.6667, 0.3333, 0.4318], ["N", 0.8333, 0.6667, 0.4318], ["N", 0.8333, 0.1667, 0.4318], ["Ga", 0.0, 0.5, 0.3888], ["Ga", 0.1667, 0.8333, 0.3888], ["Ga", 0.0, 0.0, 0.3888], ["Ga", 0.1667, 0.3333, 0.3888], ["Ga", 0.3333, 0.6667, 0.3888], ["Ga", 0.3333, 0.1667, 0.3888], ["Ga", 0.5, 0.5, 0.3888], ["Ga", 0.6667, 0.8333, 0.3888], ["Ga", 0.5, 0.0, 0.3888], ["Ga", 0.6667, 0.3333, 0.3888], ["Ga", 0.8333, 0.6667, 0.3888], ["Ga", 0.8333, 0.1667, 0.3888], ["N", 0.1667, 0.6667, 0.3747], ["N", 0.3333, 1.0, 0.3747], ["N", 0.1667, 0.1667, 0.3747], ["N", 0.3333, 0.5, 0.3747], ["N", 0.5, 0.8333, 0.3747], ["N", 0.5, 0.3333, 0.3747], ["N", 0.6667, 0.6667, 0.3747], ["N", 0.8333, 1.0, 0.3747], ["N", 0.6667, 0.1667, 0.3747], ["N", 0.8333, 0.5, 0.3747], ["N", 0.0, 0.8333, 0.3747], ["N", 1.0, 0.3333, 0.3747], ["H", 0.3333, 1.0, 0.3523], ["H", 0.1667, 0.1667, 0.3523], ["H", 0.3333, 0.5, 0.3523], ["H", 0.5, 0.8333, 0.3523], ["H", 0.6667, 0.6667, 0.3523], ["H", 0.6667, 0.1667, 0.3523], ["H", 0.8333, 0.5, 0.3523], ["H", 0.0, 0.8333, 0.3523], ["H", 1.0, 0.3333, 0.3523], ["Ga", 0.9983, 0.4998, 0.0004], ["Ga", 0.1648, 0.8296, 0.9998], ["Ga", 0.9966, 0.9981, 0.0013], ["Ga", 0.1635, 0.3319, 0.0035], ["Ga", 0.3325, 0.666, 0.0003], ["Ga", 0.3273, 0.1653, 0.0011], ["Ga", 0.4969, 0.501, 0.9999], ["Ga", 0.6651, 0.8331, 0.0017], ["Ga", 0.4971, 0.0038, 0.0004], ["Ga", 0.6642, 0.3365, 0.9988], ["Ga", 0.8307, 0.6655, 0.9993], ["Ga", 0.8293, 0.1659, 0.0006], ["N", 0.1663, 0.6661, 0.0141], ["N", 0.3277, 0.9981, 0.0144], ["N", 0.1632, 0.1639, 0.016], ["N", 0.3316, 0.501, 0.0148], ["N", 0.4971, 0.836, 0.0138], ["N", 0.4948, 0.3327, 0.0134], ["N", 0.665, 0.6658, 0.0146], ["N", 0.8303, 1.0, 0.0145], ["N", 0.6633, 0.1695, 0.0137], ["N", 0.8327, 0.5, 0.014], ["N", 0.9991, 0.8306, 0.0133], ["N", 0.9953, 0.3327, 0.0145], ["Ga", 0.1669, 0.6668, 0.0571], ["Ga", 0.3324, 0.9996, 0.0572], ["Ga", 0.1666, 0.1659, 0.0581], ["Ga", 0.334, 0.5007, 0.0575], ["Ga", 0.4994, 0.8338, 0.0571], ["Ga", 0.4996, 0.3334, 0.0568], ["Ga", 0.6668, 0.6663, 0.0572], ["Ga", 0.8332, 0.0003, 0.0574], ["Ga", 0.6662, 0.1676, 0.0568], ["Ga", 0.8332, 0.4999, 0.0568], ["Ga", 0.9999, 0.8326, 0.0568], ["Ga", 0.9989, 0.3334, 0.0574], ["N", 0.0, 0.5, 0.0712], ["N", 0.1667, 0.8333, 0.0712], ["N", 0.0, 0.0, 0.0712], ["N", 0.1667, 0.3333, 0.0712], ["N", 0.3333, 0.6667, 0.0712], ["N", 0.3333, 0.1667, 0.0712], ["N", 0.5, 0.5, 0.0712], ["N", 0.6667, 0.8333, 0.0712], ["N", 0.5, 0.0, 0.0712], ["N", 0.6667, 0.3333, 0.0712], ["N", 0.8333, 0.6667, 0.0712], ["N", 0.8333, 0.1667, 0.0712], ["Ga", 0.0, 0.5, 0.1143], ["Ga", 0.1667, 0.8333, 0.1143], ["Ga", 0.0, 0.0, 0.1143], ["Ga", 0.1667, 0.3333, 0.1143], ["Ga", 0.3333, 0.6667, 0.1143], ["Ga", 0.3333, 0.1667, 0.1143], ["Ga", 0.5, 0.5, 0.1143], ["Ga", 0.6667, 0.8333, 0.1143], ["Ga", 0.5, 0.0, 0.1143], ["Ga", 0.6667, 0.3333, 0.1143], ["Ga", 0.8333, 0.6667, 0.1143], ["Ga", 0.8333, 0.1667, 0.1143], ["N", 0.1667, 0.6667, 0.1284], ["N", 0.3333, 1.0, 0.1284], ["N", 0.1667, 0.1667, 0.1284], ["N", 0.3333, 0.5, 0.1284], ["N", 0.5, 0.8333, 0.1284], ["N", 0.5, 0.3333, 0.1284], ["N", 0.6667, 0.6667, 0.1284], ["N", 0.8333, 1.0, 0.1284], ["N", 0.6667, 0.1667, 0.1284], ["N", 0.8333, 0.5, 0.1284], ["N", 0.0, 0.8333, 0.1284], ["N", 1.0, 0.3333, 0.1284], ["Ga", 0.1667, 0.6667, 0.1714], ["Ga", 0.3333, 1.0, 0.1714], ["Ga", 0.1667, 0.1667, 0.1714], ["Ga", 0.3333, 0.5, 0.1714], ["Ga", 0.5, 0.8333, 0.1714], ["Ga", 0.5, 0.3333, 0.1714], ["Ga", 0.6667, 0.6667, 0.1714], ["Ga", 0.8333, 1.0, 0.1714], ["Ga", 0.6667, 0.1667, 0.1714], ["Ga", 0.8333, 0.5, 0.1714], ["Ga", 0.0, 0.8333, 0.1714], ["Ga", 1.0, 0.3333, 0.1714], ["N", 0.0, 0.5, 0.1855], ["N", 0.1667, 0.8333, 0.1855], ["N", 0.0, 0.0, 0.1855], ["N", 0.1667, 0.3333, 0.1855], ["N", 0.3333, 0.6667, 0.1855], ["N", 0.3333, 0.1667, 0.1855], ["N", 0.5, 0.5, 0.1855], ["N", 0.6667, 0.8333, 0.1855], ["N", 0.5, 0.0, 0.1855], ["N", 0.6667, 0.3333, 0.1855], ["N", 0.8333, 0.6667, 0.1855], ["N", 0.8333, 0.1667, 0.1855], ["Ga", 0.0, 0.5, 0.2286], ["Ga", 0.1667, 0.8333, 0.2286], ["Ga", 0.0, 0.0, 0.2286], ["Ga", 0.1667, 0.3333, 0.2286], ["Ga", 0.3333, 0.6667, 0.2286], ["Ga", 0.3333, 0.1667, 0.2286], ["Ga", 0.5, 0.5, 0.2286], ["Ga", 0.6667, 0.8333, 0.2286], ["Ga", 0.5, 0.0, 0.2286], ["Ga", 0.6667, 0.3333, 0.2286], ["Ga", 0.8333, 0.6667, 0.2286], ["Ga", 0.8333, 0.1667, 0.2286], ["N", 0.1667, 0.6667, 0.2427], ["N", 0.3333, 1.0, 0.2427], ["N", 0.1667, 0.1667, 0.2427], ["N", 0.3333, 0.5, 0.2427], ["N", 0.5, 0.8333, 0.2427], ["N", 0.5, 0.3333, 0.2427], ["N", 0.6667, 0.6667, 0.2427], ["N", 0.8333, 1.0, 0.2427], ["N", 0.6667, 0.1667, 0.2427], ["N", 0.8333, 0.5, 0.2427], ["N", 0.0, 0.8333, 0.2427], ["N", 1.0, 0.3333, 0.2427], ["H", 0.3333, 1.0, 0.2651], ["H", 0.1667, 0.1667, 0.2651], ["H", 0.3333, 0.5, 0.2651], ["H", 0.5, 0.8333, 0.2651], ["H", 0.6667, 0.6667, 0.2651], ["H", 0.6667, 0.1667, 0.2651], ["H", 0.8333, 0.5, 0.2651], ["H", 0.0, 0.8333, 0.2651], ["H", 1.0, 0.3333, 0.2651], ["O", 0.3074, 0.7964, 0.7658], ["Ta", 0.0843, 0.9973, 0.87], ["Ta", 0.1593, 0.3917, 0.7009], ["O", 0.639, 0.6414, 0.9132], ["Ta", 0.3865, 0.8764, 0.7296], ["O", 0.1563, 0.8147, 0.6583], ["O", 0.7547, 0.2458, 0.9022], ["O", 0.6476, 0.6218, 0.7095], ["O", 0.8522, 0.5322, 0.7037], ["O", 0.8991, 0.9641, 0.8716], ["O", 0.2534, 0.0372, 0.8462], ["O", 0.5133, 0.8341, 0.7067], ["O", 0.5804, 0.7101, 0.7636], ["O", 0.0942, 0.6525, 0.8367], ["O", 0.6445, 0.8343, 0.6586], ["O", 0.8599, 0.7526, 0.7617], ["O", 0.333, 0.1261, 0.6603], ["O", 0.47, 0.4197, 0.7536], ["Ta", 0.2039, 0.3581, 0.8839], ["O", 0.6324, 0.9188, 0.8569], ["O", 0.644, 0.8229, 0.9614], ["O", 0.7448, 0.2439, 0.8035], ["O", 0.2388, 0.7496, 0.7071], ["Ta", 0.7046, 0.5167, 0.9322], ["Ta", 0.0517, 0.6423, 0.6891], ["O", 0.0912, 0.0596, 0.7101], ["O", 0.1579, 0.0197, 0.9094], ["Ta", 0.6496, 0.6077, 0.7536], ["Ta", 0.1696, 0.6082, 0.9327], ["O", 0.086, 0.5057, 0.7092], ["O", 0.419, 0.228, 0.7957], ["Ta", 0.6755, 0.3423, 0.8753], ["O", 0.5648, 0.1469, 0.8597], ["O", 0.4243, 0.9854, 0.8091], ["O", 0.4979, 0.5287, 0.9595], ["O", 0.4479, 0.5058, 0.814], ["Ta", 0.6966, 0.0914, 0.7773], ["O", 0.2841, 0.3056, 0.9139], ["Ta", 0.5274, 0.6853, 0.9362], ["O", 0.0374, 0.8023, 0.7049], ["Ta", 0.3018, 0.2611, 0.7669], ["O", 0.0302, 0.5241, 0.96], ["O", 0.2924, 0.1371, 0.9594], ["O", 0.8743, 0.402, 0.8567], ["Ta", 0.5083, 0.1673, 0.6843], ["O", 0.0029, 0.0109, 0.9614], ["Ta", 0.0132, 0.9041, 0.7803], ["O", 0.1934, 0.8238, 0.9568], ["Ta", 0.6868, 0.0077, 0.6816], ["O", 0.5485, 0.3297, 0.7047], ["O", 0.3572, 0.5369, 0.7092], ["Ta", 0.2667, 0.7941, 0.8091], ["O", 0.6438, 0.1336, 0.7026], ["O", 0.795, 0.9704, 0.7092], ["O", 0.1114, 0.6737, 0.9006], ["O", 0.6485, 0.9606, 0.9126], ["Ta", 0.4794, 0.8854, 0.8811], ["O", 0.5256, 0.5294, 0.6595], ["O", 0.1585, 0.306, 0.9641], ["O", 0.3918, 0.9742, 0.9033], ["O", 0.8057, 0.6322, 0.6549], ["Ta", 0.9765, 0.6195, 0.8679], ["O", 0.0012, 0.797, 0.8676], ["Ta", 0.6939, 0.5047, 0.6837], ["O", 0.4158, 0.7216, 0.9053], ["O", 0.5406, 0.0265, 0.7536], ["O", 0.8439, 0.1696, 0.7526], ["O", 0.6981, 0.7298, 0.8345], ["Ta", 0.9612, 0.1043, 0.7283], ["O", 0.3073, 0.6436, 0.808], ["O", 0.1761, 0.2894, 0.7362], ["O", 0.7646, 0.541, 0.8557], ["Ta", 0.2547, 0.4658, 0.8205], ["O", 0.525, 0.0216, 0.6571], ["O", 0.8087, 0.1634, 0.9605], ["O", 0.5362, 0.342, 0.8451], ["O", 0.1493, 0.4566, 0.9126], ["O", 0.1848, 0.3593, 0.6613], ["Ta", 0.8019, 0.131, 0.9208], ["O", 0.3481, 0.4902, 0.862], ["O", 0.6436, 0.3309, 0.6566], ["O", 0.3528, 0.0202, 0.709], ["Ta", 0.4888, 0.6599, 0.6829], ["O", 0.3627, 0.6595, 0.6567], ["Ta", 0.1482, 0.9677, 0.6832], ["O", 0.6614, 0.3738, 0.9599], ["O", 0.8929, 0.1421, 0.8332], ["O", 0.0349, 0.9813, 0.6552], ["O", 0.4688, 0.0285, 0.9607], ["O", 0.6902, 0.5298, 0.7908], ["Ta", 0.7866, 0.9293, 0.8358], ["O", 0.5702, 0.3566, 0.9047], ["O", 0.1228, 0.8245, 0.7961], ["O", 0.2188, 0.3038, 0.7973], ["Ta", 0.3163, 0.9944, 0.9383], ["O", 0.707, 0.953, 0.7986], ["O", 0.0659, 0.413, 0.7986], ["Ta", 0.1325, 0.1648, 0.9391], ["O", 0.8185, 0.6567, 0.9593], ["O", 0.198, 0.0613, 0.7645], ["Ta", 0.4291, 0.1382, 0.8295], ["O", 0.0132, 0.5345, 0.6553], ["O", 0.8138, 0.126, 0.6549], ["Ta", 0.9242, 0.3173, 0.8252], ["O", 0.8348, 0.517, 0.9056], ["O", 0.9633, 0.9324, 0.8183], ["O", 0.9936, 0.1729, 0.913], ["O", 0.973, 0.2408, 0.7013], ["O", 0.3365, 0.6604, 0.9584], ["O", 0.3496, 0.8211, 0.8518], ["Ta", 0.6212, 0.5367, 0.8265], ["O", 0.152, 0.1918, 0.8626], ["O", 0.1016, 0.3952, 0.8509], ["O", 0.959, 0.033, 0.7659]]}, "structure_after_r2scan": {"lattice_angstrom": [[9.567, 5.524, 0.0], [-9.567, 5.524, 0.0], [0.0, 0.0, 45.447]], "sites_fractional": [["Ga", 0.0026, 0.5018, 0.6162], ["Ga", 0.1673, 0.8278, 0.6177], ["Ga", 0.0045, 0.9968, 0.6165], ["Ga", 0.1709, 0.3358, 0.6204], ["Ga", 0.3376, 0.6664, 0.6167], ["Ga", 0.3334, 0.1624, 0.619], ["Ga", 0.5037, 0.502, 0.6183], ["Ga", 0.6686, 0.8339, 0.6173], ["Ga", 0.5025, 0.0003, 0.617], ["Ga", 0.6689, 0.333, 0.616], ["Ga", 0.8343, 0.6645, 0.6156], ["Ga", 0.8358, 0.1652, 0.6158], ["N", 0.1724, 0.6663, 0.6026], ["N", 0.3336, 0.9976, 0.6036], ["N", 0.1706, 0.1695, 0.6046], ["N", 0.3361, 0.4983, 0.6038], ["N", 0.503, 0.8347, 0.603], ["N", 0.4985, 0.3321, 0.6042], ["N", 0.6676, 0.6679, 0.603], ["N", 0.8374, 0.9972, 0.6032], ["N", 0.6695, 0.1672, 0.6025], ["N", 0.8344, 0.4975, 0.602], ["N", 0.0021, 0.8291, 0.6025], ["N", 0.0042, 0.3335, 0.6043], ["Ga", 0.1679, 0.6673, 0.5601], ["Ga", 0.3332, 0.9997, 0.5607], ["Ga", 0.1679, 0.1681, 0.5611], ["Ga", 0.3335, 0.4993, 0.5608], ["Ga", 0.5003, 0.8337, 0.5603], ["Ga", 0.499, 0.3332, 0.5608], ["Ga", 0.6664, 0.6669, 0.5603], ["Ga", 0.8337, 0.9989, 0.5602], ["Ga", 0.6668, 0.1668, 0.5599], ["Ga", 0.8334, 0.4996, 0.5597], ["Ga", 0.0005, 0.8327, 0.56], ["Ga", 0.0014, 0.3336, 0.5608], ["N", 0.0, 0.5, 0.5461], ["N", 0.1667, 0.8333, 0.5461], ["N", 0.0, 0.0, 0.5461], ["N", 0.1667, 0.3333, 0.5461], ["N", 0.3333, 0.6667, 0.5461], ["N", 0.3333, 0.1667, 0.5461], ["N", 0.5, 0.5, 0.5461], ["N", 0.6667, 0.8333, 0.5461], ["N", 0.5, 0.0, 0.5461], ["N", 0.6667, 0.3333, 0.5461], ["N", 0.8333, 0.6667, 0.5461], ["N", 0.8333, 0.1667, 0.5461], ["Ga", 0.0, 0.5, 0.5031], ["Ga", 0.1667, 0.8333, 0.5031], ["Ga", 0.0, 0.0, 0.5031], ["Ga", 0.1667, 0.3333, 0.5031], ["Ga", 0.3333, 0.6667, 0.5031], ["Ga", 0.3333, 0.1667, 0.5031], ["Ga", 0.5, 0.5, 0.5031], ["Ga", 0.6667, 0.8333, 0.5031], ["Ga", 0.5, 0.0, 0.5031], ["Ga", 0.6667, 0.3333, 0.5031], ["Ga", 0.8333, 0.6667, 0.5031], ["Ga", 0.8333, 0.1667, 0.5031], ["N", 0.1667, 0.6667, 0.489], ["N", 0.3333, 1.0, 0.489], ["N", 0.1667, 0.1667, 0.489], ["N", 0.3333, 0.5, 0.489], ["N", 0.5, 0.8333, 0.489], ["N", 0.5, 0.3333, 0.489], ["N", 0.6667, 0.6667, 0.489], ["N", 0.8333, 1.0, 0.489], ["N", 0.6667, 0.1667, 0.489], ["N", 0.8333, 0.5, 0.489], ["N", 0.0, 0.8333, 0.489], ["N", 1.0, 0.3333, 0.489], ["Ga", 0.1667, 0.6667, 0.4459], ["Ga", 0.3333, 1.0, 0.4459], ["Ga", 0.1667, 0.1667, 0.4459], ["Ga", 0.3333, 0.5, 0.4459], ["Ga", 0.5, 0.8333, 0.4459], ["Ga", 0.5, 0.3333, 0.4459], ["Ga", 0.6667, 0.6667, 0.4459], ["Ga", 0.8333, 1.0, 0.4459], ["Ga", 0.6667, 0.1667, 0.4459], ["Ga", 0.8333, 0.5, 0.4459], ["Ga", 0.0, 0.8333, 0.4459], ["Ga", 1.0, 0.3333, 0.4459], ["N", 0.0, 0.5, 0.4318], ["N", 0.1667, 0.8333, 0.4318], ["N", 0.0, 0.0, 0.4318], ["N", 0.1667, 0.3333, 0.4318], ["N", 0.3333, 0.6667, 0.4318], ["N", 0.3333, 0.1667, 0.4318], ["N", 0.5, 0.5, 0.4318], ["N", 0.6667, 0.8333, 0.4318], ["N", 0.5, 0.0, 0.4318], ["N", 0.6667, 0.3333, 0.4318], ["N", 0.8333, 0.6667, 0.4318], ["N", 0.8333, 0.1667, 0.4318], ["Ga", 0.0, 0.5, 0.3888], ["Ga", 0.1667, 0.8333, 0.3888], ["Ga", 0.0, 0.0, 0.3888], ["Ga", 0.1667, 0.3333, 0.3888], ["Ga", 0.3333, 0.6667, 0.3888], ["Ga", 0.3333, 0.1667, 0.3888], ["Ga", 0.5, 0.5, 0.3888], ["Ga", 0.6667, 0.8333, 0.3888], ["Ga", 0.5, 0.0, 0.3888], ["Ga", 0.6667, 0.3333, 0.3888], ["Ga", 0.8333, 0.6667, 0.3888], ["Ga", 0.8333, 0.1667, 0.3888], ["N", 0.1667, 0.6667, 0.3747], ["N", 0.3333, 1.0, 0.3747], ["N", 0.1667, 0.1667, 0.3747], ["N", 0.3333, 0.5, 0.3747], ["N", 0.5, 0.8333, 0.3747], ["N", 0.5, 0.3333, 0.3747], ["N", 0.6667, 0.6667, 0.3747], ["N", 0.8333, 1.0, 0.3747], ["N", 0.6667, 0.1667, 0.3747], ["N", 0.8333, 0.5, 0.3747], ["N", 0.0, 0.8333, 0.3747], ["N", 1.0, 0.3333, 0.3747], ["H", 0.3333, 1.0, 0.3523], ["H", 0.1667, 0.1667, 0.3523], ["H", 0.3333, 0.5, 0.3523], ["H", 0.5, 0.8333, 0.3523], ["H", 0.6667, 0.6667, 0.3523], ["H", 0.6667, 0.1667, 0.3523], ["H", 0.8333, 0.5, 0.3523], ["H", 0.0, 0.8333, 0.3523], ["H", 1.0, 0.3333, 0.3523], ["Ga", 0.9985, 0.5001, 0.0003], ["Ga", 0.1656, 0.8309, 0.9993], ["Ga", 0.9974, 1.0, 0.0005], ["Ga", 0.1644, 0.3325, 0.0029], ["Ga", 0.3335, 0.6678, 0.0002], ["Ga", 0.3278, 0.1658, 0.0008], ["Ga", 0.497, 0.5022, 0.9999], ["Ga", 0.6658, 0.8346, 0.0011], ["Ga", 0.4973, 0.0051, 0.9998], ["Ga", 0.6653, 0.3385, 0.9983], ["Ga", 0.8318, 0.6671, 0.9993], ["Ga", 0.8299, 0.1676, 0.0007], ["N", 0.1669, 0.6673, 0.0139], ["N", 0.3281, 0.9989, 0.0143], ["N", 0.1639, 0.1649, 0.0158], ["N", 0.3317, 0.5021, 0.0147], ["N", 0.4982, 0.8375, 0.0136], ["N", 0.4956, 0.3338, 0.0132], ["N", 0.6656, 0.6674, 0.0144], ["N", 0.8312, 0.0011, 0.0143], ["N", 0.6635, 0.1709, 0.0136], ["N", 0.8335, 0.5014, 0.0139], ["N", 0.0004, 0.8329, 0.0131], ["N", 0.9968, 0.3339, 0.0145], ["Ga", 0.1668, 0.667, 0.057], ["Ga", 0.3323, 0.9996, 0.0571], ["Ga", 0.1665, 0.166, 0.0578], ["Ga", 0.3337, 0.5006, 0.0574], ["Ga", 0.4997, 0.8342, 0.0569], ["Ga", 0.4996, 0.3335, 0.0566], ["Ga", 0.6668, 0.6666, 0.057], ["Ga", 0.8333, 0.0003, 0.0572], ["Ga", 0.666, 0.1676, 0.0567], ["Ga", 0.8332, 0.5001, 0.0567], ["Ga", 0.0002, 0.833, 0.0566], ["Ga", 0.9993, 0.3336, 0.0573], ["N", 0.0, 0.5, 0.0712], ["N", 0.1667, 0.8333, 0.0712], ["N", 0.0, 0.0, 0.0712], ["N", 0.1667, 0.3333, 0.0712], ["N", 0.3333, 0.6667, 0.0712], ["N", 0.3333, 0.1667, 0.0712], ["N", 0.5, 0.5, 0.0712], ["N", 0.6667, 0.8333, 0.0712], ["N", 0.5, 0.0, 0.0712], ["N", 0.6667, 0.3333, 0.0712], ["N", 0.8333, 0.6667, 0.0712], ["N", 0.8333, 0.1667, 0.0712], ["Ga", 0.0, 0.5, 0.1143], ["Ga", 0.1667, 0.8333, 0.1143], ["Ga", 0.0, 0.0, 0.1143], ["Ga", 0.1667, 0.3333, 0.1143], ["Ga", 0.3333, 0.6667, 0.1143], ["Ga", 0.3333, 0.1667, 0.1143], ["Ga", 0.5, 0.5, 0.1143], ["Ga", 0.6667, 0.8333, 0.1143], ["Ga", 0.5, 0.0, 0.1143], ["Ga", 0.6667, 0.3333, 0.1143], ["Ga", 0.8333, 0.6667, 0.1143], ["Ga", 0.8333, 0.1667, 0.1143], ["N", 0.1667, 0.6667, 0.1284], ["N", 0.3333, 1.0, 0.1284], ["N", 0.1667, 0.1667, 0.1284], ["N", 0.3333, 0.5, 0.1284], ["N", 0.5, 0.8333, 0.1284], ["N", 0.5, 0.3333, 0.1284], ["N", 0.6667, 0.6667, 0.1284], ["N", 0.8333, 1.0, 0.1284], ["N", 0.6667, 0.1667, 0.1284], ["N", 0.8333, 0.5, 0.1284], ["N", 0.0, 0.8333, 0.1284], ["N", 1.0, 0.3333, 0.1284], ["Ga", 0.1667, 0.6667, 0.1714], ["Ga", 0.3333, 1.0, 0.1714], ["Ga", 0.1667, 0.1667, 0.1714], ["Ga", 0.3333, 0.5, 0.1714], ["Ga", 0.5, 0.8333, 0.1714], ["Ga", 0.5, 0.3333, 0.1714], ["Ga", 0.6667, 0.6667, 0.1714], ["Ga", 0.8333, 1.0, 0.1714], ["Ga", 0.6667, 0.1667, 0.1714], ["Ga", 0.8333, 0.5, 0.1714], ["Ga", 0.0, 0.8333, 0.1714], ["Ga", 1.0, 0.3333, 0.1714], ["N", 0.0, 0.5, 0.1855], ["N", 0.1667, 0.8333, 0.1855], ["N", 0.0, 0.0, 0.1855], ["N", 0.1667, 0.3333, 0.1855], ["N", 0.3333, 0.6667, 0.1855], ["N", 0.3333, 0.1667, 0.1855], ["N", 0.5, 0.5, 0.1855], ["N", 0.6667, 0.8333, 0.1855], ["N", 0.5, 0.0, 0.1855], ["N", 0.6667, 0.3333, 0.1855], ["N", 0.8333, 0.6667, 0.1855], ["N", 0.8333, 0.1667, 0.1855], ["Ga", 0.0, 0.5, 0.2286], ["Ga", 0.1667, 0.8333, 0.2286], ["Ga", 0.0, 0.0, 0.2286], ["Ga", 0.1667, 0.3333, 0.2286], ["Ga", 0.3333, 0.6667, 0.2286], ["Ga", 0.3333, 0.1667, 0.2286], ["Ga", 0.5, 0.5, 0.2286], ["Ga", 0.6667, 0.8333, 0.2286], ["Ga", 0.5, 0.0, 0.2286], ["Ga", 0.6667, 0.3333, 0.2286], ["Ga", 0.8333, 0.6667, 0.2286], ["Ga", 0.8333, 0.1667, 0.2286], ["N", 0.1667, 0.6667, 0.2427], ["N", 0.3333, 1.0, 0.2427], ["N", 0.1667, 0.1667, 0.2427], ["N", 0.3333, 0.5, 0.2427], ["N", 0.5, 0.8333, 0.2427], ["N", 0.5, 0.3333, 0.2427], ["N", 0.6667, 0.6667, 0.2427], ["N", 0.8333, 1.0, 0.2427], ["N", 0.6667, 0.1667, 0.2427], ["N", 0.8333, 0.5, 0.2427], ["N", 0.0, 0.8333, 0.2427], ["N", 1.0, 0.3333, 0.2427], ["H", 0.3333, 1.0, 0.2651], ["H", 0.1667, 0.1667, 0.2651], ["H", 0.3333, 0.5, 0.2651], ["H", 0.5, 0.8333, 0.2651], ["H", 0.6667, 0.6667, 0.2651], ["H", 0.6667, 0.1667, 0.2651], ["H", 0.8333, 0.5, 0.2651], ["H", 0.0, 0.8333, 0.2651], ["H", 1.0, 0.3333, 0.2651], ["O", 0.317, 0.7983, 0.7665], ["Ta", 0.0902, 0.005, 0.8675], ["Ta", 0.1699, 0.3939, 0.7006], ["O", 0.6461, 0.6459, 0.9137], ["Ta", 0.3928, 0.8792, 0.73], ["O", 0.1619, 0.8158, 0.6583], ["O", 0.7713, 0.2639, 0.9029], ["O", 0.6584, 0.6277, 0.7093], ["O", 0.8557, 0.5288, 0.7037], ["O", 0.9056, 0.9703, 0.872], ["O", 0.2704, 0.0512, 0.8455], ["O", 0.5185, 0.8374, 0.7065], ["O", 0.598, 0.7222, 0.7632], ["O", 0.1061, 0.6583, 0.8359], ["O", 0.65, 0.8378, 0.6587], ["O", 0.879, 0.7705, 0.7627], ["O", 0.3363, 0.1278, 0.6601], ["O", 0.4874, 0.4323, 0.7535], ["Ta", 0.2165, 0.3672, 0.8841], ["O", 0.6397, 0.917, 0.8563], ["O", 0.6468, 0.8277, 0.9606], ["O", 0.7588, 0.257, 0.8036], ["O", 0.2423, 0.7544, 0.7079], ["Ta", 0.7138, 0.5234, 0.9319], ["Ta", 0.0564, 0.6426, 0.689], ["O", 0.0887, 0.0534, 0.7105], ["O", 0.1641, 0.026, 0.9084], ["Ta", 0.6686, 0.621, 0.7535], ["Ta", 0.1714, 0.6126, 0.9338], ["O", 0.0979, 0.5094, 0.7083], ["O", 0.4346, 0.2322, 0.7945], ["Ta", 0.6892, 0.351, 0.8751], ["O", 0.5787, 0.1525, 0.8605], ["O", 0.4461, 0.9947, 0.8086], ["O", 0.4949, 0.5314, 0.9598], ["O", 0.4654, 0.516, 0.8143], ["Ta", 0.6988, 0.0996, 0.778], ["O", 0.2928, 0.3099, 0.9139], ["Ta", 0.5305, 0.6868, 0.9361], ["O", 0.0361, 0.7989, 0.7039], ["Ta", 0.3207, 0.2711, 0.7662], ["O", 0.028, 0.5203, 0.9598], ["O", 0.2936, 0.1377, 0.9593], ["O", 0.888, 0.4115, 0.8569], ["Ta", 0.5109, 0.1685, 0.6843], ["O", 0.0047, 0.014, 0.9606], ["Ta", 0.0322, 0.922, 0.7816], ["O", 0.1913, 0.8225, 0.9563], ["Ta", 0.6924, 0.0113, 0.6821], ["O", 0.5493, 0.332, 0.7042], ["O", 0.3662, 0.5399, 0.7093], ["Ta", 0.2818, 0.8033, 0.8096], ["O", 0.6488, 0.1377, 0.7025], ["O", 0.8023, 0.976, 0.7096], ["O", 0.1224, 0.6799, 0.9003], ["O", 0.6604, 0.9796, 0.9111], ["Ta", 0.4924, 0.8978, 0.8813], ["O", 0.5312, 0.5329, 0.6594], ["O", 0.1638, 0.3077, 0.9636], ["O", 0.3966, 0.979, 0.9034], ["O", 0.8114, 0.6331, 0.655], ["Ta", 0.9909, 0.6284, 0.8676], ["O", 0.0165, 0.8057, 0.867], ["Ta", 0.6992, 0.5059, 0.6838], ["O", 0.4306, 0.7331, 0.905], ["O", 0.545, 0.0332, 0.753], ["O", 0.8436, 0.169, 0.7528], ["O", 0.7228, 0.7426, 0.8314], ["Ta", 0.9679, 0.109, 0.7294], ["O", 0.3246, 0.6528, 0.8093], ["O", 0.1901, 0.2907, 0.7353], ["O", 0.7792, 0.5508, 0.8552], ["Ta", 0.2706, 0.4739, 0.8207], ["O", 0.5286, 0.0233, 0.6571], ["O", 0.816, 0.1702, 0.9608], ["O", 0.5562, 0.3491, 0.8434], ["O", 0.1656, 0.4686, 0.913], ["O", 0.1906, 0.3578, 0.661], ["Ta", 0.8145, 0.1451, 0.921], ["O", 0.363, 0.4964, 0.8622], ["O", 0.6475, 0.3323, 0.6565], ["O", 0.3569, 0.0223, 0.7089], ["Ta", 0.495, 0.6631, 0.6828], ["O", 0.3674, 0.6616, 0.6568], ["Ta", 0.1509, 0.9672, 0.6834], ["O", 0.666, 0.378, 0.9594], ["O", 0.9023, 0.1518, 0.834], ["O", 0.0405, 0.9832, 0.6551], ["O", 0.4656, 0.0266, 0.9605], ["O", 0.7078, 0.538, 0.7898], ["Ta", 0.7971, 0.9385, 0.8355], ["O", 0.5815, 0.3673, 0.9037], ["O", 0.1418, 0.8415, 0.7974], ["O", 0.239, 0.3151, 0.7964], ["Ta", 0.3142, 0.9945, 0.9375], ["O", 0.7175, 0.9644, 0.7986], ["O", 0.0817, 0.4179, 0.7986], ["Ta", 0.1375, 0.1666, 0.9382], ["O", 0.8243, 0.6625, 0.9594], ["O", 0.2119, 0.0679, 0.7639], ["Ta", 0.4455, 0.146, 0.8291], ["O", 0.0163, 0.5342, 0.6553], ["O", 0.8187, 0.1301, 0.6553], ["Ta", 0.9387, 0.3278, 0.8252], ["O", 0.8468, 0.5293, 0.9057], ["O", 0.9914, 0.9567, 0.8209], ["O", 0.0041, 0.1844, 0.9122], ["O", 0.9822, 0.2449, 0.7023], ["O", 0.3386, 0.6667, 0.9584], ["O", 0.3615, 0.8345, 0.8519], ["Ta", 0.6397, 0.5462, 0.8255], ["O", 0.1625, 0.2011, 0.8624], ["O", 0.1161, 0.4058, 0.8511], ["O", 0.9756, 0.0501, 0.768]]}, "definitions": "The barrier for holes is the channel's valence edge less the insulator's, and that for electrons is the insulator's conduction edge less the channel's. By our own rule, the glass's valence edge passes over one filled level for every 20 anions, which in oxides usually puts it 0.2 to 0.7 eV under the highest, and with nitrogen can put it further. Its conduction edge passes over up to as many empty levels that are spread over fewer than ten atoms.", "notes_on_the_results": {"known_limit": "Against 12 measured cases on GaN and SiC, ten of this method's conduction edges were within about 0.8 eV, as often high as low. MgO's was about 3 eV too low, and that of an oxide of Al and Ti 1.5 eV too high. So a change in the barrier for electrons between insulators was no better than predicting none. "}, "run_times": ["r²SCAN and HSE06 on the channel's crystal (4 atoms): 11 s on 16 vCPUs (Intel Xeon).", "melt, quench and vibrations of the glass with PET-MAD, 6 runs (98 atoms): 900 to 1,981 s each on 4 vCPUs (AMD EPYC, Intel Xeon).", "r²SCAN relaxation of the glass in the DFT code, 6 runs (98 atoms): 135 to 507 s each on 16 vCPUs (AMD EPYC, Intel Xeon).", "levels of the glass in the DFT code, once with HSE06 and twice with dielectric-dependent PBE0, 6 runs (98 atoms): 205 to 414 s each on 16 vCPUs (AMD EPYC).", "melt and quench of the insulator on the channel with PET-MAD, 10 runs (282 atoms): 647 to 1,406 s each on 16 vCPUs (AMD EPYC, Intel Xeon).", "r²SCAN relaxation of the stack in the DFT code, 10 runs (372 atoms): 353 to 814 s each on 16 vCPUs (AMD EPYC, Intel Xeon)."]}